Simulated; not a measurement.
{"formula": "C13H21NO3", "space_group": "P2_1", "property": "relaxed structure and formation energy", "method": {"name": "r²SCAN+rVV10", "program": "dft", "known_error": "On molecular and organic crystals with hydrogen in our tests, none with a Hubbard U, it put 14 formation energies 0.1 eV per atom below their measured enthalpies, and made volumes 5% too small, on average. Its competing phases and elements may have used any of our builds. Put on one zero, their energies agreed within 0.13 meV per atom in nine of ten, but about one magnetic run in fifty ended in another state."}, "notes": ["The hull is built from a list of measured and predicted phases of these elements, in the same method. Most of those were relaxed by a learned potential and then loosely by DFT, which in a few left the potential's cell as it was.", "The formation energy leaves out zero-point energy, which matters with so much hydrogen.", "The cohesive energy is relative to free atoms, and not to free molecules.", "An organic compound can lie far above the hull and still keep, since its bonds change only over high barriers.", "The groups are judged by their atoms' distances, and leave out bonds to metals.", "A label such as C1 counts that element's sites, in the structure's order.", "The formation energy is relative to graphite, H₂ molecules, O₂ molecules and N₂ molecules.", "Our list of phases has no other structure of this formula, so none was compared.", "In a crystal of molecules, the gap in r²SCAN+rVV10 was typically 35 to 45% narrower than by G₀W₀ in our tests."], "values": {"formation_energy_eV_per_atom": -0.272, "energy_above_hull_meV_per_atom": 122, "cohesive_energy_eV_per_atom": 4.55, "band_gap_eV": 3.58, "gap_is_direct": true, "least_direct_gap_eV": 3.58, "density_g_per_cm3": 1.28, "volume_Å3_per_atom": 8.18, "magnetic_order": "none", "covalent_groups_of_non_metals_per_formula_unit": {"C13H21NO3": 1}, "dimensions_of_bonding": 0, "is_polar": true, "nearest_neighbours_Å": {"C–H": 1.09, "C–O": 1.21, "C–N": 1.36}, "neighbours": {"C1 and C8": "1 H at 1.09 to 1.10 Å and 3 C at 1.52 to 1.54 Å", "C2, C3, C12 and C13": "3 H at 1.09 Å and 1 C at 1.52 Å", "C4": "2 H at 1.09 and 1.10 Å (108° apart), 1 N at 1.47 Å and 1 C at 1.53 Å (N–C–C 103°)", "C5": "1 H at 1.09 Å, 1 N at 1.47 Å and 2 C at 1.53 and 1.54 Å", "C6": "1 O at 1.21 Å and 2 C at 1.51 and 1.54 Å", "C7": "2 O at 1.23 and 1.34 Å and 1 N at 1.36 Å", "C9": "1 O at 1.47 Å and 3 C at 1.52 Å", "C10 and C11": "2 H at 1.09 to 1.10 Å (108° apart) and 2 C at 1.51 to 1.54 Å (C–C–C 104°)", "H1, H2, H3, H4, H5, H6, H7, H8, H9, H10, H11, H12, H13, H14, H15, H16, H17, H18, H19, H20 and H21": "1 C at 1.09 to 1.10 Å", "O1": "2 C at 1.34 and 1.47 Å (121° apart)", "O2 and O3": "1 C at 1.21 to 1.23 Å", "N": "3 C (1 at 1.36 and 2 at 1.47 Å)"}, "lowest_mixture_of_other_formulas": [{"formula": "CH4", "space_group": "I-43m", "share_of_atoms": 0.395, "formation_energy_eV_per_atom": -0.258, "structure_is_from": "the Materials Project"}, {"formula": "C", "share_of_atoms": 0.263}, {"formula": "NH3·H2O", "space_group": "Pbca", "share_of_atoms": 0.184, "formation_energy_eV_per_atom": -0.675}, {"formula": "H2O", "space_group": "R-3", "share_of_atoms": 0.158, "formation_energy_eV_per_atom": -1.067, "structure_is_from": "the Materials Project"}], "energy_above_that_mixture_meV_per_atom": 122}, "structure": {"cell": {"a": 6.32, "b": 9.071, "c": 10.902, "beta": 95.68}, "sites": [["C", "2a", 0.0545, 0.0043, 0.298], ["C", "2a", 0.0785, 0.1471, 0.3704], ["C", "2a", 0.0884, 0.8405, 0.9362], ["C", "2a", 0.1414, 0.4118, 0.6813], ["C", "2a", 0.1463, 0.7462, 0.2784], ["C", "2a", 0.2351, 0.6315, 0.3744], ["C", "2a", 0.2302, 0.1781, 0.7891], ["C", "2a", 0.2369, 0.8948, 0.326], ["C", "2a", 0.2614, 0.9455, 0.9024], ["C", "2a", 0.3038, 0.8701, 0.4645], ["C", "2a", 0.3794, 0.7105, 0.472], ["C", "2a", 0.3969, 0.8743, 0.8107], ["C", "2a", 0.3963, 0, 0.0166], ["H", "2a", -0.0163, 0.812, 0.854], ["H", "2a", -0.0077, 0.8918, 1.0025], ["H", "2a", 0.0558, 0.7205, 0.6531], ["H", "2a", 0.0443, 0.03, 0.1993], ["H", "2a", 0.0901, 0.1271, 0.4697], ["H", "2a", 0.1709, 0.4102, 0.5838], ["H", "2a", 0.1596, 0.7402, 0.9772], ["H", "2a", 0.1903, 0.7146, 0.188], ["H", "2a", 0.1663, 0.884, 0.5172], ["H", "2a", 0.2206, 0.2071, 0.3498], ["H", "2a", 0.2856, 0.4497, 0.7354], ["H", "2a", 0.301, 0.8542, 0.7236], ["H", "2a", 0.2981, 0.0622, 0.0755], ["H", "2a", 0.3757, 0.9236, 0.2792], ["H", "2a", 0.3805, 0.6575, 0.5619], ["H", "2a", 0.4263, 0.9467, 0.5017], ["H", "2a", 0.4564, 0.7687, 0.8478], ["H", "2a", 0.464, 0.9053, 0.0687], ["H", "2a", 0.4596, 0.2028, 0.557], ["H", "2a", 0.4682, 0.443, 0.2068], ["H", "2a", 0.4757, 0.5707, 0.0088], ["O", "2a", 0.1353, 0.0674, 0.8438], ["O", "2a", 0.1917, 0.5017, 0.3729], ["O", "2a", 0.4222, 0.2012, 0.7968], ["N", "2a", 0.085, 0.2648, 0.7236]], "relaxed_in": "r²SCAN+rVV10", "before_relaxation": {"source": "a measured one from the Crystallography Open Database", "space_group": "P2_1", "cell": {"a": 6.432, "b": 9.213, "c": 11.225, "beta": 96.43}, "sites": [["C", "2a", 0.0576, 0, 0.2977], ["C", "2a", 0.0812, 0.1404, 0.3688], ["C", "2a", 0.0953, 0.8514, 0.9368], ["C", "2a", 0.1358, 0.4095, 0.6833], ["C", "2a", 0.1441, 0.7442, 0.2788], ["C", "2a", 0.2282, 0.6317, 0.3731], ["C", "2a", 0.2286, 0.1822, 0.7908], ["C", "2a", 0.2353, 0.8904, 0.3248], ["C", "2a", 0.2634, 0.9543, 0.9021], ["C", "2a", 0.3058, 0.8651, 0.4596], ["C", "2a", 0.3785, 0.7079, 0.4661], ["C", "2a", 0.3931, 0.8828, 0.8132], ["C", "2a", 0.3982, 0.0094, 0.0124], ["H", "2a", 0.0009, 0.8258, 0.8653], ["H", "2a", 0.0156, 0.8989, 0.9953], ["H", "2a", 0.0431, 0.701, 0.6512], ["H", "2a", 0.0491, 0.0254, 0.2106], ["H", "2a", 0.0965, 0.1183, 0.4548], ["H", "2a", 0.1589, 0.4071, 0.5976], ["H", "2a", 0.1613, 0.7632, 0.9723], ["H", "2a", 0.1863, 0.7203, 0.198], ["H", "2a", 0.188, 0.8802, 0.508], ["H", "2a", 0.2054, 0.1927, 0.3488], ["H", "2a", 0.2626, 0.4486, 0.7308], ["H", "2a", 0.3054, 0.8664, 0.7372], ["H", "2a", 0.311, 0.0633, 0.0633], ["H", "2a", 0.3576, 0.9177, 0.2818], ["H", "2a", 0.3698, 0.667, 0.5469], ["H", "2a", 0.4214, 0.9315, 0.4887], ["H", "2a", 0.4471, 0.7897, 0.8456], ["H", "2a", 0.4636, 0.927, 0.0572], ["H", "2a", 0.4757, 0.1994, 0.5535], ["H", "2a", 0.4896, 0.4463, 0.2005], ["H", "2a", 0.4928, 0.5736, 0.0123], ["O", "2a", 0.1373, 0.0723, 0.844], ["O", "2a", 0.1808, 0.5057, 0.3738], ["O", "2a", 0.4158, 0.2066, 0.7992], ["N", "2a", 0.0835, 0.2648, 0.7259]]}}, "measured": ["Measured at 150 K: a = 6.432 Å, b = 9.213 Å, c = 11.225 Å and β = 96.43° (Chattopadhyay et al., The Journal of organic chemistry, 2016; COD 4036587). The relaxed volume is 5.9% smaller. In the measured cell, the relaxed fractional coordinates put every atom but H within 0.10 Å of its measured place, and every H within 0.23 Å. A measured place of H is often rough, above all where it was found with X-rays, which hardly see H and put it too near the atom that it is bonded to."], "notes_on_the_results": {"notes": ["DFT reaches this structure both by itself and after a learned potential has taken the relaxation's first steps. No distortion of lower symmetry was looked for, except any that an order of spins or orbitals brings, so the crystal may be unstable against one.", "Its volume ends 6% smaller than in the measured structure from which it began. The calculation leaves out thermal and zero-point expansion.", "The strongest bonds, judged by their lengths, form separate C₁₃H₂₁O₃N groups, and the shortest contact between those is H–H at 2.06 Å. Between atoms other than H it is C–O at 2.95 Å.", "No moments survive from a start with parallel spins.", "The band gap is direct, at the zone-boundary point k = (0.5, 0, −0.5). The conduction bands are as low at the zone-boundary point k = (0.5, 0, 0), to within 0.01 eV. Here k is in the reciprocal axes of the conventional cell."]}, "run_times": {"relaxation_and_ground_state": ["The learned potential PET-MAD, first guess at the structure, which DFT may not use (76 atoms): 67 s on 4 vCPUs (AMD EPYC).", "r²SCAN+rVV10 single point, 2 runs (76 atoms, 16 k-points, spin-polarised): 17 to 23 s each on 16 vCPUs (AMD EPYC).", "r²SCAN+rVV10 relaxation, 4 runs (76 atoms): from 23 s (12 k-points, 3 steps) to 59 s (60 k-points, 2 steps) on 16 vCPUs, summing to 2.7 min.", "r²SCAN+rVV10 single point with band energies, 3 runs (76 atoms, 16 k-points): from 14 s (bands at 10 k-points) to 53 s (bands at 70 k-points) on 16 vCPUs, summing to 1.9 min.", "Together these used 90 vCPU-minutes."]}}